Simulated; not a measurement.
{"formula": "BaTiO3", "space_group": "Pm-3m", "property": "a structure, formation energy and energy above competing phases from up to four learned potentials", "method": {"name": "a look by learned potentials, starting from the crystal as relaxed in r²SCAN", "program": "UPET 0.3.1; MACE 0.3.16; ASE 3.30", "run_in": "the learned potential PET-MAD", "as_run": ["Learned potentials relaxed the crystal again, with its symmetry kept, so the structure and all values here come from their relaxations and not from DFT's. They give no moments and no gap. This is PET-MAD's structure."], "in_general": "Up to four learned potentials, and not DFT, relax the crystal, its elements and its likeliest competing phases: PET-MAD 1.6 and PET-OMATPES, which learned r²SCAN, and PET-OMat and MACE-MPA-0, which learned PBE. The first that suits it gives the values. None has dispersion or tells magnetic orders apart. For nine in ten dense, nonmagnetic crystals, volume was within 1% of r²SCAN's, and energy above competing phases within 25 meV per atom. ASE relaxes each structure, and our own scripts compare their energies. A gas is taken as a solid, with a fixed correction to r²SCAN's gas in the potentials that learned that functional."}, "notes": ["potential | learned from | space group | volume (Å³ per atom) | formation energy (eV per atom) | height above the lowest mixture (meV per atom) | height above the formula's lowest other listed structure (meV per atom)", "Fixed settings of the potentials' relaxations of a crystal and its competing phases, unless a run says otherwise: BFGS moves the atoms and the cell together, in steps of up to 0.15 Å, until the forces are under 0.003 eV/Å or ten energies in a row lie within 0.04 meV per atom. It stops after 300 steps, or fewer in a cell of over 20 atoms, and has then settled only if its energy moved by under 2 meV per atom in the last fifth of those steps."], "values": {"volume_in_a_learned_potential_at_its_own_relaxed_structure_in_Å³_per_atom": 12.74, "formation_energy_in_a_learned_potential_at_its_own_relaxed_structures_in_eV_per_atom": -3.428, "energy_above_competing_phases_in_a_learned_potential_at_its_own_relaxed_structures_in_meV_per_atom": 9}, "structure": {"cell": {"a": 3.994}, "sites": [["Ba", "1a", 0, 0, 0], ["Ti", "1b", 0.5, 0.5, 0.5], ["O", "3c", 0, 0.5, 0.5]], "relaxed_in": "r²SCAN", "starting_structure": "a calculated one from the Materials Project"}, "notes_on_the_results": {"notes": ["Learned potentials relaxed the crystal again, with its symmetry kept, so the structure and all values here come from their relaxations and not from DFT's. They give no moments and no gap. This is PET-MAD's structure.", "Relaxed BaTiO₃: space group Pm-3m, 5 atoms in the primitive cell, 12.74 Å³ per atom, 6.08 g/cm³", "{\"group\": \"Pm-3m\", \"cell\": {\"a\": 3.994}, \"sites\": [[\"Ba\", \"1a\", 0, 0, 0], [\"Ti\", \"1b\", 0.5, 0.5, 0.5], [\"O\", \"3c\", 0, 0.5, 0.5]]}", "Neighbours: Ba has 12 O at 2.82 Å [BaO₁₂ cuboctahedron]. Ti has 6 O at 2.00 Å [TiO₆ octahedron]. O has 2 Ti at 2.00 Å (180° apart) and 4 Ba at 2.82 Å. The shortest Ba–Ti distance is 3.46 Å, Ba–Ba 3.99 Å and Ti–Ti 3.99 Å.", "PET-MAD | r²SCAN | Pm-3m | 12.74 | −3.428 | −33 | 9", "PET-OMATPES | r²SCAN | Pm-3m | 12.76 | −3.411 | −40 | 4", "PET-OMat | PBE | Pm-3m | 13.12 | −3.058 | −11 | 15", "MACE-MPA-0 | PBE | Pm-3m | 13.10 | −3.007 | −14 | 13", "Each potential's energies are on its own scale. It relaxed the elements too, and the listed phases that were likeliest to compete: 14 compounds of other formulas and 3 other structures of this formula. In PET-MAD the energy above these competing phases is 9 meV per atom, which is the height above the lowest other listed structure.", "In each potential, the lowest mixture is 68% Ba₄Ti₃O₁₀ (from the Materials Project, space group Fmm2) and 32% BaTi₂O₅ (from the Materials Project, space group Pnma), by atoms. In each potential, the formula's lowest other listed structure is BaTiO₃ (from the Materials Project, space group R3m).", "Relaxing the crystal took one step in PET-MAD, 2 steps in PET-OMATPES (from PET-MAD's result), 3 steps in PET-OMat and 3 steps in MACE-MPA-0."]}, "run_times": {"this_calculation": ["The learned potentials MACE-MPA-0, PET-MAD, PET-OMat and PET-OMATPES, relaxation in each, 23 runs: from 18 s (5 atoms) to 4.2 min (126 atoms) on 4 vCPUs (AMD EPYC), summing to 26 min."]}}